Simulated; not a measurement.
{"formula": "LaRhO3", "space_group": "Pnma", "property": "an insulator's quasiparticle gap, as photoemission measures it", "method": {"name": "a repeat of G₀W₀, starting from the crystal as relaxed in r²SCAN", "program": "VASP 6.6.1", "settings": {"start": "r²SCAN"}, "as_run": ["G₀W₀ was repeated only on a coarser k-mesh and with the smaller bases, with no estimate of the repeat's own error. The corrections for finer meshes and for the largest basis are our DFT code's in both results, and are unchecked."], "by_quantity": ["band gap, least direct gap: G₀W₀ from r²SCAN"], "the_first_calculation_in_general": "One step of many-body perturbation theory corrects a starting functional's band edges for screened exchange and correlation. Excitons, phonons and spin–orbit coupling, which usually lower absorption edges, are left out. Started from r²SCAN it averaged 0.1 eV above 24 simple solids' measured gaps, and started from HSE06 0.3, scattering by 0.2. From r²SCAN, shallow filled d levels left gaps too narrow, by 1.4 eV in CuCl and 0.5 in ZnO, probably partly because our basis is incomplete. Our DFT code calculates the quasiparticle levels. Our own scripts extrapolate them in plane waves and k-points, interpolate the corrections onto the crystal's denser bands, and for heavy atoms may estimate spin–orbit coupling from its effect in r²SCAN."}, "notes": ["VASP repeated G₀W₀ from r²SCAN on the ground state's structure, with its own PAW files, on 2 k-points. VASP also repeated the runs that extrapolate the basis, up to a cutoff of 165 eV in the screening, on a coarse mesh. The corrections for finer meshes and higher cutoffs are our DFT code's."], "caution": "Some of these results are doubtful; see the notes after them.", "values": {"band_gap_by_G₀W₀_from_r²SCAN_in_eV": 1.62, "least_direct_gap_by_G₀W₀_from_r²SCAN_in_eV": 1.62, "excess_of_the_least_direct_gap_over_the_band_gap_by_G₀W₀_from_r²SCAN_in_eV": 0}, "structure": {"cell": {"a": 5.751, "b": 7.904, "c": 5.516}, "sites": [["La", "4c", 0.0616, 0.25, 0.4843], ["Rh", "4a", 0, 0, 0], ["O", "4c", 0.4759, 0.25, 0.5966], ["O", "8d", 0.2004, 0.5493, 0.6951]], "relaxed_in": "r²SCAN", "starting_structure": "a measured one from the Crystallography Open Database"}, "notes_on_the_results": {"notes": ["Band gap by G₀W₀: 1.62 eV with VASP's runs in place of those of our DFT code, against 1.61 from our DFT code alone.", "G₀W₀ was repeated only on a coarser k-mesh and with the smaller bases, with no estimate of the repeat's own error. The corrections for finer meshes and for the largest basis are our DFT code's in both results, and are unchecked."]}, "run_times": {"this_calculation": ["VASP, G₀W₀@r²SCAN quasiparticle energies with their ground state, 3 runs (20 atoms, 2 k-points): from 3.7 min (704 bands, 105 eV screening cutoff) to 6.5 min (1,296 bands, 165 eV screening cutoff) on 16 vCPUs, summing to 15 min."]}}